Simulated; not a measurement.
{"formula": "CrTiNbO6", "space_group": "P4_2nm", "property": "shifts of the vibrations at Γ with pressure", "method": {"name": "harmonic modes at Γ, from force constants by displacements in r²SCAN+U, in cells with 2% less and more volume, with the shape and atoms relaxed, in the same magnetic order", "program": "The DFT code, with our own scripts for the modes and their slopes", "known_error": "We haven't tested a magnet's slopes against measurement, but in 14 insulators without moments, half of 62 measured slopes, all under 10 cm⁻¹ per GPa, were met within 0.4."}, "notes": ["A Grüneisen parameter is −d ln ν/d ln V, and a slope is that times the frequency over the bulk modulus, both at zero pressure and 0 K.", "A line whose frequency is imaginary or zero is given no shift.", "In our tests, two codes' Grüneisen parameters differed by up to 0.15 for lines above 170 cm⁻¹, and mostly by up to 0.4 for those from 90 to 150, and none under 90 was compared. For a line near 90 cm⁻¹ that pressure softens fast, they were −5.9 and −4.4.", "Polar modes are taken at their transverse frequencies.", "The magnetic order lowers the symmetry, and so splits some lines. Their means are given.", "A negative frequency is an imaginary one.", "The remaining notes are on the crystal's structure and ground state.", "In our tests on oxides, the gap in r²SCAN with a U missed measured ones by 0.5 eV on average, and was about as often too wide as too narrow.", "r²SCAN+U can choose the wrong magnetic order, or give one to a crystal that really has none."], "caution": "Some of these results are doubtful; see the notes after them.", "values": {"highest_mode_slope_cm-1_per_GPa": 4.4, "highest_mode_gruneisen_parameter": 1.21, "least_gruneisen_parameter_of_modes_from_50_cm-1": -5.2, "modes": [{"frequency_cm-1": -57, "symmetry": "E", "allowed_in": "Raman and infrared", "gruneisen_parameter": null, "slope_cm-1_per_GPa": null, "kinetic_energy_and_motion": "Nb 62%, Ti 37%"}, {"frequency_cm-1": 144, "symmetry": "B1", "allowed_in": "Raman", "gruneisen_parameter": -5.2, "slope_cm-1_per_GPa": -3.3, "kinetic_energy_and_motion": "O 100%"}, {"frequency_cm-1": 174, "symmetry": "B2", "allowed_in": "Raman", "gruneisen_parameter": 0.77, "slope_cm-1_per_GPa": 0.6, "kinetic_energy_and_motion": "Nb 50%, Ti 23%, Cr 20%"}, {"frequency_cm-1": 178, "symmetry": "E", "allowed_in": "Raman and infrared", "gruneisen_parameter": 0.66, "slope_cm-1_per_GPa": 0.5, "kinetic_energy_and_motion": "Cr 51%, Ti 22%, O 17%"}, {"frequency_cm-1": 217, "symmetry": "E", "allowed_in": "Raman and infrared", "gruneisen_parameter": 3.06, "slope_cm-1_per_GPa": 2.9, "kinetic_energy_and_motion": "O 40%, Nb 38%"}, {"frequency_cm-1": 218, "symmetry": "A2", "allowed_in": "neither Raman nor infrared", "gruneisen_parameter": -1.42, "slope_cm-1_per_GPa": -1.4, "kinetic_energy_and_motion": "O 100%"}, {"frequency_cm-1": 235, "symmetry": "A1", "allowed_in": "Raman and infrared", "gruneisen_parameter": 3.63, "slope_cm-1_per_GPa": 3.8, "kinetic_energy_and_motion": "O 57%, Nb 25%, Ti 17%; stretches Ti–O and Nb–O"}, {"frequency_cm-1": 246, "symmetry": "A2", "allowed_in": "neither Raman nor infrared", "gruneisen_parameter": -0.78, "slope_cm-1_per_GPa": -0.8, "kinetic_energy_and_motion": "O 100%"}, {"frequency_cm-1": 264, "symmetry": "E", "allowed_in": "Raman and infrared", "gruneisen_parameter": 0.01, "slope_cm-1_per_GPa": 0.0, "kinetic_energy_and_motion": "O 82%"}, {"frequency_cm-1": 282, "symmetry": "E", "allowed_in": "Raman and infrared", "gruneisen_parameter": 2.36, "slope_cm-1_per_GPa": 2.9, "kinetic_energy_and_motion": "Ti 51%, O 29%, Nb 19%"}, {"frequency_cm-1": 304, "symmetry": "B2", "allowed_in": "Raman", "gruneisen_parameter": 1.09, "slope_cm-1_per_GPa": 1.5, "kinetic_energy_and_motion": "Nb 33%, Cr 31%, O 25%"}, {"frequency_cm-1": 309, "symmetry": "E", "allowed_in": "Raman and infrared", "gruneisen_parameter": 0.73, "slope_cm-1_per_GPa": 1.0, "kinetic_energy_and_motion": "O 62%, Cr 28%"}, {"frequency_cm-1": 334, "symmetry": "E", "allowed_in": "Raman and infrared", "gruneisen_parameter": 0.91, "slope_cm-1_per_GPa": 1.3, "kinetic_energy_and_motion": "O 54%, Cr 42%"}, {"frequency_cm-1": 350, "symmetry": "E", "allowed_in": "Raman and infrared", "gruneisen_parameter": 1.86, "slope_cm-1_per_GPa": 2.9, "kinetic_energy_and_motion": "O 36%, Cr 30%, Ti 19%"}, {"frequency_cm-1": 355, "symmetry": "B2", "allowed_in": "Raman", "gruneisen_parameter": 0.89, "slope_cm-1_per_GPa": 1.4, "kinetic_energy_and_motion": "Ti 43%, Cr 29%, O 27%"}, {"frequency_cm-1": 361, "symmetry": "B1", "allowed_in": "Raman", "gruneisen_parameter": 0.38, "slope_cm-1_per_GPa": 0.6, "kinetic_energy_and_motion": "O 100%"}, {"frequency_cm-1": 362, "symmetry": "A1", "allowed_in": "Raman and infrared", "gruneisen_parameter": 0.94, "slope_cm-1_per_GPa": 1.5, "kinetic_energy_and_motion": "Nb 39%, Ti 34%, Cr 21%"}, {"frequency_cm-1": 380, "symmetry": "B1", "allowed_in": "Raman", "gruneisen_parameter": 0.03, "slope_cm-1_per_GPa": 0.1, "kinetic_energy_and_motion": "O 100%"}, {"frequency_cm-1": 386, "symmetry": "E", "allowed_in": "Raman and infrared", "gruneisen_parameter": 2.22, "slope_cm-1_per_GPa": 3.8, "kinetic_energy_and_motion": "O 93%; stretches Ti–O"}, {"frequency_cm-1": 394, "symmetry": "A1", "allowed_in": "Raman and infrared", "gruneisen_parameter": 1.24, "slope_cm-1_per_GPa": 2.2, "kinetic_energy_and_motion": "Cr 59%, Ti 30%"}, {"frequency_cm-1": 425, "symmetry": "A2", "allowed_in": "neither Raman nor infrared", "gruneisen_parameter": 0.35, "slope_cm-1_per_GPa": 0.7, "kinetic_energy_and_motion": "O 100%"}, {"frequency_cm-1": 427, "symmetry": "B2", "allowed_in": "Raman", "gruneisen_parameter": 2.34, "slope_cm-1_per_GPa": 4.4, "kinetic_energy_and_motion": "O 93%"}, {"frequency_cm-1": 454, "symmetry": "E", "allowed_in": "Raman and infrared", "gruneisen_parameter": 2.09, "slope_cm-1_per_GPa": 4.2, "kinetic_energy_and_motion": "O 91%"}, {"frequency_cm-1": 473, "symmetry": "E", "allowed_in": "Raman and infrared", "gruneisen_parameter": 1.85, "slope_cm-1_per_GPa": 3.9, "kinetic_energy_and_motion": "O 94%"}, {"frequency_cm-1": 488, "symmetry": "E", "allowed_in": "Raman and infrared", "gruneisen_parameter": 1.81, "slope_cm-1_per_GPa": 3.9, "kinetic_energy_and_motion": "O 86%"}, {"frequency_cm-1": 515, "symmetry": "E", "allowed_in": "Raman and infrared", "gruneisen_parameter": 1.69, "slope_cm-1_per_GPa": 3.8, "kinetic_energy_and_motion": "O 86%; stretches Nb–O"}, {"frequency_cm-1": 518, "symmetry": "A1", "allowed_in": "Raman and infrared", "gruneisen_parameter": 1.42, "slope_cm-1_per_GPa": 3.2, "kinetic_energy_and_motion": "O 96%"}, {"frequency_cm-1": 523, "symmetry": "A1", "allowed_in": "Raman and infrared", "gruneisen_parameter": 1.55, "slope_cm-1_per_GPa": 3.6, "kinetic_energy_and_motion": "O 99%"}, {"frequency_cm-1": 551, "symmetry": "E", "allowed_in": "Raman and infrared", "gruneisen_parameter": 1.5, "slope_cm-1_per_GPa": 3.6, "kinetic_energy_and_motion": "O 96%; stretches Nb–O"}, {"frequency_cm-1": 552, "symmetry": "B2", "allowed_in": "Raman", "gruneisen_parameter": 1.75, "slope_cm-1_per_GPa": 4.3, "kinetic_energy_and_motion": "O 97%; stretches Ti–O"}, {"frequency_cm-1": 607, "symmetry": "B2", "allowed_in": "Raman", "gruneisen_parameter": 1.82, "slope_cm-1_per_GPa": 4.9, "kinetic_energy_and_motion": "O 97%; stretches Nb–O"}, {"frequency_cm-1": 617, "symmetry": "A1", "allowed_in": "Raman and infrared", "gruneisen_parameter": 1.95, "slope_cm-1_per_GPa": 5.3, "kinetic_energy_and_motion": "O 100%; stretches Nb–O"}, {"frequency_cm-1": 682, "symmetry": "B2", "allowed_in": "Raman", "gruneisen_parameter": 1.17, "slope_cm-1_per_GPa": 3.5, "kinetic_energy_and_motion": "O 78%; stretches Ti–O"}, {"frequency_cm-1": 692, "symmetry": "A1", "allowed_in": "Raman and infrared", "gruneisen_parameter": 1.64, "slope_cm-1_per_GPa": 5.0, "kinetic_energy_and_motion": "O 99%"}, {"frequency_cm-1": 730, "symmetry": "B2", "allowed_in": "Raman", "gruneisen_parameter": 1.03, "slope_cm-1_per_GPa": 3.3, "kinetic_energy_and_motion": "O 81%; stretches Nb–O"}, {"frequency_cm-1": 788, "symmetry": "A1", "allowed_in": "Raman and infrared", "gruneisen_parameter": 1.21, "slope_cm-1_per_GPa": 4.2, "kinetic_energy_and_motion": "O 100%; stretches Nb–O"}, {"frequency_cm-1": 826, "symmetry": "B2", "allowed_in": "Raman", "gruneisen_parameter": 1.21, "slope_cm-1_per_GPa": 4.4, "kinetic_energy_and_motion": "O 97%; stretches Nb–O and Ti–O"}], "bulk_modulus_GPa": 226, "percent_change_of_axes_for_1_percent_of_volume": {"a": 0.39, "c": 0.21}}, "structure": {"cell": {"a": 4.634, "c": 8.995}, "sites": [["Cr", "2a", 0, 0, 0], ["Ti", "2a", 0, 0, 0.3311], ["Nb", "2a", 0, 0, 0.667], ["O", "4c", 0.1943, 0.1943, 0.1685], ["O", "4c", 0.1951, 0.1951, 0.499], ["O", "4c", 0.1984, 0.1984, 0.8318]], "relaxed_in": "r²SCAN+U (U = 1 eV on Cr and 1.4 eV on Ti)", "starting_structure": "a calculated one from the Materials Project"}, "ground_state": {"method": "r²SCAN+U", "program": "dft", "energy_above_hull_meV_per_atom": 7, "magnetic_order": "antiferromagnetic"}, "notes_on_the_results": {"notes": ["The lowest frequency is too near zero to tell whether the crystal would distort, since for such a vibration a real one under 60 cm⁻¹ can't be told from an imaginary one.", "Its harmonic spectrum, by frozen waves, has a mode of 63i cm⁻¹ at M, so the crystal may distort at 0 K, and all of this is for the undistorted structure."]}, "run_times": {"this_property": ["r²SCAN+U relaxation in a fixed cell, 7 runs (36 atoms, 108 k-points, spin-polarised): from 79 s (2 steps) to 3.9 min (8 steps) on 16 vCPUs (AMD EPYC), summing to 17 min.", "r²SCAN+U finite-difference Γ-point phonons with their ground state, 3 runs (36 atoms, 54 k-points, spin-polarised): 34 to 59 min each on 16 vCPUs (Intel Xeon), summing to 2.3 h.", "Together these used 41 vCPU-hours."]}}